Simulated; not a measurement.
{"formula": "Cu3Mo2O10", "space_group": "P2_1/c", "property": "infrared spectrum", "method": {"name": "r²SCAN, from the harmonic vibrations at Γ and the Born charges, with those charges from Berry phases, and with the electronic permittivity in HSE06", "program": "dft", "known_error": "In our tests of r²SCAN on 200 measured infrared and Raman lines of 41 crystals, half of the frequencies were within 1.6% and nine in ten within 7%, soft ones worst, but no intensity was compared with a measurement; none of those tests was on a magnet."}, "notes": ["In our tests HSE06's electronic permittivity was 5% below the measured one in MnO, and 7 to 25% below PBEsol+U's in four oxides.", "By symmetry, the optical modes are 21Ag + 21Bg, seen in Raman spectra alone; and 23Au + 22Bu, seen in infrared spectra alone.", "Only a few kinds of bond are examined in naming a mode's motion, so it may also stretch others.", "The lines are at their harmonic, transverse frequencies. Stability away from Γ wasn't calculated. Intensities are areas, averaged over directions and for a mole of the formula as it's written. A relative one has the largest as 100, and is null where symmetry forbids the line. Brackets give the direction of the field that is absorbed. Only the main shares of the kinetic energy are given.", "The remaining notes are on the crystal's structure and ground state.", "r²SCAN can choose the wrong magnetic order, or give one to a crystal that really has none."], "caution": "Some of these results are doubtful; see the notes after them.", "structure": {"cell": {"a": 5.393, "b": 13.6, "c": 7.559, "beta": 131.73}, "sites": [["Cu", "2a", 0, 0, 0], ["Cu", "4e", 0.3392, 0.0702, 0.5388], ["Mo", "4e", 0.4766, 0.6535, 0.4266], ["O", "4e", 0.0961, 0.6141, 0.1485], ["O", "4e", 0.1831, 0.1229, 0.056], ["O", "4e", 0.2476, 0.5181, 0.8154], ["O", "4e", 0.4696, 0.0928, 0.8413], ["O", "4e", 0.4779, 0.7213, 0.9566]], "relaxed_in": "r²SCAN", "starting_structure": "a calculated one from the Alexandria database"}, "values": {"infrared_active_lines": 45, "strongest_line_cm-1": 755, "its_intensity_km_per_mol": 4592, "total_intensity_km_per_mol": 15750, "highest_polar_longitudinal_frequency_cm-1": 979, "lines": [{"frequency_cm-1": 40, "symmetry": "Au (∥ b)", "relative_intensity": 0, "raman_active": false, "kinetic_energy": "Cu 41%, Mo 33%, O 26%"}, {"frequency_cm-1": 46, "symmetry": "Au (∥ b)", "relative_intensity": 0, "raman_active": false, "kinetic_energy": "Cu 40%, Mo 32%, O 29%"}, {"frequency_cm-1": 53, "symmetry": "Bg", "relative_intensity": null, "raman_active": true, "kinetic_energy": "O 46%, Cu 29%, Mo 25%"}, {"frequency_cm-1": 54, "symmetry": "Bu (⊥ b)", "relative_intensity": 4, "raman_active": false, "kinetic_energy": "Cu 76%"}, {"frequency_cm-1": 66, "symmetry": "Ag", "relative_intensity": null, "raman_active": true, "kinetic_energy": "Mo 42%, O 38%, Cu 20%"}, {"frequency_cm-1": 69, "symmetry": "Bg", "relative_intensity": null, "raman_active": true, "kinetic_energy": "O 79%, Mo 21%"}, {"frequency_cm-1": 75, "symmetry": "Au (∥ b)", "relative_intensity": 1, "raman_active": false, "kinetic_energy": "O 76%, Cu 17%"}, {"frequency_cm-1": 76, "symmetry": "Ag", "relative_intensity": null, "raman_active": true, "kinetic_energy": "Cu 46%, O 28%, Mo 26%"}, {"frequency_cm-1": 79, "symmetry": "Bg", "relative_intensity": null, "raman_active": true, "kinetic_energy": "O 40%, Mo 39%, Cu 20%"}, {"frequency_cm-1": 82, "symmetry": "Au (∥ b)", "relative_intensity": 0, "raman_active": false, "kinetic_energy": "O 76%, Cu 18%"}, {"frequency_cm-1": 83, "symmetry": "Bu (⊥ b)", "relative_intensity": 2, "raman_active": false, "kinetic_energy": "Cu 38%, O 36%, Mo 26%"}, {"frequency_cm-1": 109, "symmetry": "Au (∥ b)", "relative_intensity": 0, "raman_active": false, "kinetic_energy": "Cu 54%, O 31%, Mo 15%"}, {"frequency_cm-1": 116, "symmetry": "Ag", "relative_intensity": null, "raman_active": true, "kinetic_energy": "O 36%, Mo 35%, Cu 29%"}, {"frequency_cm-1": 120, "symmetry": "Bu (⊥ b)", "relative_intensity": 0, "raman_active": false, "kinetic_energy": "O 69%, Cu 23%"}, {"frequency_cm-1": 127, "symmetry": "Au (∥ b)", "relative_intensity": 1, "raman_active": false, "kinetic_energy": "O 59%, Cu 35%"}, {"frequency_cm-1": 129, "symmetry": "Ag", "relative_intensity": null, "raman_active": true, "kinetic_energy": "Mo 51%, O 44%"}, {"frequency_cm-1": 130, "symmetry": "Bg", "relative_intensity": null, "raman_active": true, "kinetic_energy": "Mo 51%, O 40%"}, {"frequency_cm-1": 131, "symmetry": "Bu (⊥ b)", "relative_intensity": 0, "raman_active": false, "kinetic_energy": "O 57%, Mo 22%, Cu 21%"}, {"frequency_cm-1": 143, "symmetry": "Bg", "relative_intensity": null, "raman_active": true, "kinetic_energy": "Cu 44%, O 34%, Mo 22%"}, {"frequency_cm-1": 150, "symmetry": "Ag", "relative_intensity": null, "raman_active": true, "kinetic_energy": "O 76%"}, {"frequency_cm-1": 155, "symmetry": "Bu (⊥ b)", "relative_intensity": 0, "raman_active": false, "kinetic_energy": "O 72%, Cu 17%"}, {"frequency_cm-1": 162, "symmetry": "Au (∥ b)", "relative_intensity": 0, "raman_active": false, "kinetic_energy": "Cu 71%, O 20%"}, {"frequency_cm-1": 166, "symmetry": "Bu (⊥ b)", "relative_intensity": 3, "raman_active": false, "kinetic_energy": "Cu 70%, O 24%"}, {"frequency_cm-1": 181, "symmetry": "Bg", "relative_intensity": null, "raman_active": true, "kinetic_energy": "O 70%, Cu 25%"}, {"frequency_cm-1": 188, "symmetry": "Ag", "relative_intensity": null, "raman_active": true, "kinetic_energy": "O 82%"}, {"frequency_cm-1": 206, "symmetry": "Bg", "relative_intensity": null, "raman_active": true, "kinetic_energy": "O 79%, Mo 20%"}, {"frequency_cm-1": 214, "symmetry": "Ag", "relative_intensity": null, "raman_active": true, "kinetic_energy": "O 90%"}, {"frequency_cm-1": 217, "symmetry": "Au (∥ b)", "relative_intensity": 0, "raman_active": false, "kinetic_energy": "O 47%, Cu 39%"}, {"frequency_cm-1": 226, "symmetry": "Bu (⊥ b)", "relative_intensity": 0, "raman_active": false, "kinetic_energy": "O 49%, Cu 39%"}, {"frequency_cm-1": 238, "symmetry": "Bu (⊥ b)", "relative_intensity": 0, "raman_active": false, "kinetic_energy": "O 60%, Cu 23%, Mo 16%"}, {"frequency_cm-1": 245, "symmetry": "Bg", "relative_intensity": null, "raman_active": true, "kinetic_energy": "Cu 52%, O 48%"}, {"frequency_cm-1": 246, "symmetry": "Bu (⊥ b)", "relative_intensity": 2, "raman_active": false, "kinetic_energy": "O 69%, Cu 24%"}, {"frequency_cm-1": 247, "symmetry": "Ag", "relative_intensity": null, "raman_active": true, "kinetic_energy": "Cu 50%, O 48%"}, {"frequency_cm-1": 248, "symmetry": "Au (∥ b)", "relative_intensity": 0, "raman_active": false, "kinetic_energy": "O 46%, Cu 29%, Mo 25%"}, {"frequency_cm-1": 252, "symmetry": "Au (∥ b)", "relative_intensity": 0, "raman_active": false, "kinetic_energy": "O 50%, Cu 33%, Mo 17%"}, {"frequency_cm-1": 274, "symmetry": "Ag", "relative_intensity": null, "raman_active": true, "kinetic_energy": "O 83%"}, {"frequency_cm-1": 280, "symmetry": "Bg", "relative_intensity": null, "raman_active": true, "kinetic_energy": "O 81%"}, {"frequency_cm-1": 283, "symmetry": "Bu (⊥ b)", "relative_intensity": 1, "raman_active": false, "kinetic_energy": "O 78%"}, {"frequency_cm-1": 284, "symmetry": "Bu (⊥ b)", "relative_intensity": 3, "raman_active": false, "kinetic_energy": "O 63%, Cu 34%"}, {"frequency_cm-1": 284, "symmetry": "Au (∥ b)", "relative_intensity": 0, "raman_active": false, "kinetic_energy": "O 63%, Cu 33%"}, {"frequency_cm-1": 306, "symmetry": "Bu (⊥ b)", "relative_intensity": 0, "raman_active": false, "kinetic_energy": "O 73%, Mo 18%"}, {"frequency_cm-1": 307, "symmetry": "Ag", "relative_intensity": null, "raman_active": true, "kinetic_energy": "O 75%, Mo 17%"}, {"frequency_cm-1": 309, "symmetry": "Au (∥ b)", "relative_intensity": 0, "raman_active": false, "kinetic_energy": "O 89%"}, {"frequency_cm-1": 312, "symmetry": "Ag", "relative_intensity": null, "raman_active": true, "kinetic_energy": "O 75%, Mo 19%"}, {"frequency_cm-1": 314, "symmetry": "Bg", "relative_intensity": null, "raman_active": true, "kinetic_energy": "O 59%, Cu 34%"}, {"frequency_cm-1": 321, "symmetry": "Au (∥ b)", "relative_intensity": 0, "raman_active": false, "kinetic_energy": "O 83%"}, {"frequency_cm-1": 321, "symmetry": "Ag", "relative_intensity": null, "raman_active": true, "kinetic_energy": "O 49%, Cu 42%"}, {"frequency_cm-1": 327, "symmetry": "Bg", "relative_intensity": null, "raman_active": true, "kinetic_energy": "O 59%, Cu 23%, Mo 18%"}, {"frequency_cm-1": 336, "symmetry": "Bu (⊥ b)", "relative_intensity": 2, "raman_active": false, "kinetic_energy": "O 82%"}, {"frequency_cm-1": 341, "symmetry": "Au (∥ b)", "relative_intensity": 1, "raman_active": false, "kinetic_energy": "O 79%"}, {"frequency_cm-1": 342, "symmetry": "Bg", "relative_intensity": null, "raman_active": true, "kinetic_energy": "O 88%"}, {"frequency_cm-1": 362, "symmetry": "Ag", "relative_intensity": null, "raman_active": true, "kinetic_energy": "O 85%"}, {"frequency_cm-1": 365, "symmetry": "Bg", "relative_intensity": null, "raman_active": true, "kinetic_energy": "O 87%"}, {"frequency_cm-1": 369, "symmetry": "Au (∥ b)", "relative_intensity": 2, "raman_active": false, "kinetic_energy": "O 83%"}, {"frequency_cm-1": 370, "symmetry": "Bu (⊥ b)", "relative_intensity": 0, "raman_active": false, "kinetic_energy": "O 81%"}, {"frequency_cm-1": 388, "symmetry": "Ag", "relative_intensity": null, "raman_active": true, "kinetic_energy": "O 80%, Cu 18%"}, {"frequency_cm-1": 389, "symmetry": "Bg", "relative_intensity": null, "raman_active": true, "kinetic_energy": "O 78%, Cu 18%"}, {"frequency_cm-1": 416, "symmetry": "Bu (⊥ b)", "relative_intensity": 1, "raman_active": false, "kinetic_energy": "O 49%, Cu 47%"}, {"frequency_cm-1": 417, "symmetry": "Au (∥ b)", "relative_intensity": 0, "raman_active": false, "kinetic_energy": "O 48%, Cu 46%"}, {"frequency_cm-1": 431, "symmetry": "Ag", "relative_intensity": null, "raman_active": true, "kinetic_energy": "O 84%"}, {"frequency_cm-1": 437, "symmetry": "Bg", "relative_intensity": null, "raman_active": true, "kinetic_energy": "O 82%"}, {"frequency_cm-1": 511, "symmetry": "Au (∥ b)", "relative_intensity": 3, "raman_active": false, "kinetic_energy": "O 66%, Cu 25%", "motion": "stretches Cu–O"}, {"frequency_cm-1": 512, "symmetry": "Bu (⊥ b)", "relative_intensity": 0, "raman_active": false, "kinetic_energy": "O 63%, Cu 29%", "motion": "stretches Cu–O"}, {"frequency_cm-1": 518, "symmetry": "Ag", "relative_intensity": null, "raman_active": true, "kinetic_energy": "O 84%", "motion": "stretches Cu–O"}, {"frequency_cm-1": 518, "symmetry": "Bg", "relative_intensity": null, "raman_active": true, "kinetic_energy": "O 84%", "motion": "stretches Cu–O"}, {"frequency_cm-1": 536, "symmetry": "Au (∥ b)", "relative_intensity": 1, "raman_active": false, "kinetic_energy": "O 75%, Cu 24%", "motion": "stretches Cu–O"}, {"frequency_cm-1": 537, "symmetry": "Bu (⊥ b)", "relative_intensity": 13, "raman_active": false, "kinetic_energy": "O 78%, Cu 20%", "motion": "stretches Cu–O"}, {"frequency_cm-1": 647, "symmetry": "Au (∥ b)", "relative_intensity": 0, "raman_active": false, "kinetic_energy": "O 80%, Cu 20%", "motion": "stretches Cu–O"}, {"frequency_cm-1": 647, "symmetry": "Bu (⊥ b)", "relative_intensity": 42, "raman_active": false, "kinetic_energy": "O 80%, Cu 20%", "motion": "stretches Cu–O"}, {"frequency_cm-1": 677, "symmetry": "Bg", "relative_intensity": null, "raman_active": true, "kinetic_energy": "O 97%", "motion": "stretches Cu–O"}, {"frequency_cm-1": 677, "symmetry": "Ag", "relative_intensity": null, "raman_active": true, "kinetic_energy": "O 97%", "motion": "stretches Cu–O"}, {"frequency_cm-1": 753, "symmetry": "Au (∥ b)", "relative_intensity": 2, "raman_active": false, "kinetic_energy": "O 82%, Mo 16%", "motion": "stretches Mo–O"}, {"frequency_cm-1": 755, "symmetry": "Bu (⊥ b)", "relative_intensity": 100, "raman_active": false, "kinetic_energy": "O 83%, Mo 16%", "motion": "stretches Mo–O"}, {"frequency_cm-1": 773, "symmetry": "Ag", "relative_intensity": null, "raman_active": true, "kinetic_energy": "O 84%, Mo 16%", "motion": "stretches Mo–O"}, {"frequency_cm-1": 773, "symmetry": "Bg", "relative_intensity": null, "raman_active": true, "kinetic_energy": "O 83%, Mo 17%", "motion": "stretches Mo–O"}, {"frequency_cm-1": 807, "symmetry": "Bu (⊥ b)", "relative_intensity": 81, "raman_active": false, "kinetic_energy": "O 83%, Mo 17%", "motion": "stretches Mo–O and Cu–O"}, {"frequency_cm-1": 810, "symmetry": "Au (∥ b)", "relative_intensity": 0, "raman_active": false, "kinetic_energy": "O 83%, Mo 17%", "motion": "stretches Mo–O and Cu–O"}, {"frequency_cm-1": 814, "symmetry": "Ag", "relative_intensity": null, "raman_active": true, "kinetic_energy": "O 83%, Mo 16%", "motion": "stretches Mo–O and Cu–O"}, {"frequency_cm-1": 817, "symmetry": "Bg", "relative_intensity": null, "raman_active": true, "kinetic_energy": "O 83%, Mo 16%", "motion": "stretches Mo–O and Cu–O"}, {"frequency_cm-1": 880, "symmetry": "Au (∥ b)", "relative_intensity": 58, "raman_active": false, "kinetic_energy": "O 85%", "motion": "stretches Mo–O"}, {"frequency_cm-1": 886, "symmetry": "Bu (⊥ b)", "relative_intensity": 5, "raman_active": false, "kinetic_energy": "O 82%, Mo 17%", "motion": "stretches Mo–O"}, {"frequency_cm-1": 887, "symmetry": "Ag", "relative_intensity": null, "raman_active": true, "kinetic_energy": "O 82%, Mo 17%", "motion": "stretches Mo–O"}, {"frequency_cm-1": 930, "symmetry": "Bg", "relative_intensity": null, "raman_active": true, "kinetic_energy": "O 95%", "motion": "stretches Mo–O and Cu–O"}, {"frequency_cm-1": 955, "symmetry": "Bu (⊥ b)", "relative_intensity": 2, "raman_active": false, "kinetic_energy": "O 96%", "motion": "stretches Mo–O"}, {"frequency_cm-1": 955, "symmetry": "Au (∥ b)", "relative_intensity": 7, "raman_active": false, "kinetic_energy": "O 94%", "motion": "stretches Mo–O"}, {"frequency_cm-1": 957, "symmetry": "Ag", "relative_intensity": null, "raman_active": true, "kinetic_energy": "O 96%", "motion": "stretches Mo–O"}, {"frequency_cm-1": 976, "symmetry": "Bg", "relative_intensity": null, "raman_active": true, "kinetic_energy": "O 85%", "motion": "stretches Mo–O"}]}, "ground_state": {"method": "r²SCAN", "program": "dft", "energy_above_hull_meV_per_atom": 65, "magnetic_order": "ferromagnetic", "kind_of_order_is_decided_in_this_method": false}, "notes_on_the_results": {"notes": ["Those differ slightly, which adds to the error of any difference between the runs, and can by itself fail a check.", "For one entry of the Born tensor of the site O3, r²SCAN gives 1.08 e and HSE06 gives 3.57 e. So large a difference is rare in our runs, and either calculation's Born charges may be far off, as may any figure that rests on them.", "The second strongest line, at 807 cm⁻¹, is 81% as strong as the strongest, so a small error could make them change places.", "The Born charges, as means over directions and each element's atoms, are 2.18 for Cu, 5.06 for Mo and −1.67 for O. A line's dipole needn't follow from the mean Born charges, since their principal values run from 0.29 to 3.86 for Cu and from −5.67 to 1.64 for O.", "The remaining notes are on the crystal's structure and ground state.", "The magnetic order is undecided, since the lowest states are too close to rank with confidence.", "The gap depends on the order: in r²SCAN and on the same k-points, another state, with opposed spins and no net moment, has a gap that is 0.15 eV wider.", "In r²SCAN, a gap as narrow as this crystal's is often half the real one, or less."]}, "run_times": {"this_property": ["r²SCAN finite-difference Γ-point phonons with their ground state (30 atoms, 100 k-points, spin-polarised): 25 min on 16 vCPUs (AMD EPYC).", "r²SCAN finite-difference Γ-point phonons with their ground state (30 atoms, 384 k-points, spin-polarised): 2.4 h on 32 vCPUs (Intel Xeon).", "r²SCAN single point with Berry-phase polarisation, 42 runs (30 atoms, 147 k-points, spin-polarised): 39 s to 4.9 min each on 16 vCPUs, summing to 89 min.", "r²SCAN single point with Berry-phase polarisation, 4 runs (30 atoms, 147 k-points, spin-polarised): 8.0 to 20 min each on 16 vCPUs, summing to 58 min.", "HSE06 single point (30 atoms, 18 k-points, spin-polarised): 64 s on 16 vCPUs (AMD EPYC).", "HSE06 DFPT permittivity and Born charges with their ground state (30 atoms, 18 k-points, further k-points of its own for the field's response, spin-polarised): 60 min on 32 vCPUs (Intel Xeon).", "Together these used 155 vCPU-hours."]}}